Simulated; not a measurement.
{"formula": "ErCo2Ge2", "space_group": "I4/mmm", "property": "magnetic moments under pressure", "method": {"name": "r²SCAN, from cells of slightly less and more volume with the shape and atoms relaxed, at 0 K", "program": "our DFT code", "known_error": "In our tests of r²SCAN on three strongly magnetic metals, the net moment's fall with pressure was within 12% of the measured one in two of them, but three times too small in YFe₂, and in 29 crystals whose d ln m/d ln V was 1 or more, another meta-GGA found no magnetic order in half, and typically differed by a factor of two in the rest; none of those tests used our PAW files with 4f in the core."}, "notes": ["The remaining notes are on the crystal's structure and ground state.", "Er is calculated as trivalent, with its 4f electrons held in the core, so their moment and levels are left out. Its PAW file is pslibrary's, regenerated with an added f projector that was set by agreement with VASP.", "r²SCAN can give a metal moments that are too large, or that the real one lacks, and can choose the wrong order."], "caution": "The crystal's structure or ground state is in some doubt; see the notes after the results.", "structure": {"cell": {"a": 3.976, "c": 9.79}, "sites": [["Er", "2a", 0, 0, 0], ["Co", "4d", 0, 0.5, 0.25], ["Ge", "4e", 0, 0, 0.3706]], "relaxed_in": "r²SCAN", "starting_structure": "a calculated one from the Materials Project"}, "values": {"log_moment_slope_with_log_volume": 4.07, "hydrostatic_bulk_modulus_GPa": 126}, "ground_state": {"method": "r²SCAN", "program": "our DFT code", "energy_above_hull_meV_per_atom": 0, "magnetic_order_without_4f_moments": "antiferromagnetic"}, "notes_on_the_results": {"notes": ["With 2% less and more volume (steps of 0.02 in ln V), and the shape and atoms relaxed, in the same magnetic order, the pressure changes by +2.64 and −2.42 GPa, which is a bulk modulus of 126 GPa. Each 1% of volume changes a by 0.38% and c by 0.24%.", "The integral of the spin density's size, which is 0.41 μB per atom, changes by −8.40% when squeezed and by +7.89% when stretched, so d ln m/d ln V is 4.07.", "The remaining notes are on the crystal's structure and ground state.", "In its magnetic order, a distortion strains the crystal by up to 1.2%, which is averaged out in the structure that is given."]}, "run_times": {"this_property": ["Our DFT code, r²SCAN relaxation in a fixed cell, 6 runs (10 atoms, 560 k-points, spin-polarised): from 22 s (2 steps) to 42 s (3 steps) on 16 vCPUs (AMD EPYC), summing to 3.0 min."]}}